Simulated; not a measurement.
{"formula": "C2H12Br4HgN2O", "space_group": "P2_1/m", "property": "effective masses", "method": {"name": "r²SCAN+rVV10 without spin–orbit coupling or phonons, as the bare bands' conductivity masses, averaged over each edge's carriers at 300 K", "program": "The DFT code and BoltzTraP2 26.3.1"}, "notes": ["A carrier's mass is the harmonic mean over directions.", "The distance to the next band is the least at one k-point, among the states within 0.1 eV of the edge.", "Spin–orbit coupling on its heavy atoms can change the masses markedly.", "Coordinates of k are in the reciprocal axes of the conventional cell.", "The remaining notes are on the crystal's structure and ground state.", "In a crystal of molecules, the gap in r²SCAN+rVV10 was typically 35 to 45% narrower than by G₀W₀ in our tests."], "caution": "Some of these results are doubtful; see the notes after them.", "structure": {"cell": {"a": 6.452, "b": 11.004, "c": 8.254, "beta": 105.39}, "sites": [["N", "4f", 0.1923, 0.0431, 0.2056], ["H", "4f", 0.0611, 0.6816, 0.6105], ["H", "4f", 0.1313, 0.1252, 0.2302], ["H", "4f", 0.1496, 0.5231, 0.2791], ["H", "4f", 0.1674, 0.0834, 0.954], ["H", "4f", 0.2069, 0.5726, 0.0079], ["H", "4f", 0.3581, 0.0488, 0.244], ["Hg", "2e", 0.411, 0.25, 0.7335], ["C", "4f", 0.1203, 0.0098, 0.0248], ["O", "2e", 1.0049, 0.25, 0.3482], ["Br", "2e", 0.4967, 0.25, 0.0691], ["Br", "2e", 0.8237, 0.25, 0.6983], ["Br", "4f", 0.2844, 0.0305, 0.6343]], "relaxed_in": "r²SCAN+rVV10", "starting_structure": "a measured one from the Crystallography Open Database"}, "values": {"electron_mass_mₑ": 0.73, "electron_masses_by_direction_mₑ": {"along b": 0.6, "at 4° from the normal to the bc plane": 0.69, "at 4° from c": 1.0}, "electron_density_of_states_mass_mₑ": 0.72, "effective_density_of_conduction_states_at_300_K_per_cm3": 1.5e+19, "conduction_bottom_at": "Γ", "distance_to_the_next_conduction_band_eV": 0.48, "hole_mass_mₑ": 5.8, "hole_masses_by_direction_mₑ": {"along b": 3.1, "at 10° from [101]": 6.7, "at 5° from [10−1]": 23}, "hole_density_of_states_mass_mₑ": 6.7, "effective_density_of_valence_states_at_300_K_per_cm3": 4.3e+20, "valence_top_at": "near k = (0.34, 0, −0.34)", "distance_to_the_next_valence_band_eV": 0.0}, "ground_state": {"method": "r²SCAN+rVV10", "program": "dft", "energy_above_hull_meV_per_atom": 71, "magnetic_order": "none"}, "notes_on_the_results": {"notes": ["With spin–orbit coupling the valence top is at Γ, so the holes' masses may differ from these."], "on_the_method": {"known_error": "We have no test on crystals of molecules or on bands as narrow as its holes', whose masses depend strongly on the functional, and whose real carriers often hop as small polarons."}}, "run_times": {"this_property": ["r²SCAN+rVV10 single point with band energies, 7 runs (44 atoms, 20 k-points): from 12 s (bands at 38 k-points) to 44 s (bands at 320 k-points) on 16 vCPUs, summing to 3.0 min.", "BoltzTraP2, band interpolation and Boltzmann transport (44 atoms, 11 bands, 545 irreducible k-points): 15 s on 4 vCPUs (Intel Xeon).", "Together these used 49 vCPU-minutes."]}}